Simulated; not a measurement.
{"formula": "GaMoSbO6", "space_group": "P4_2nm", "property": "Mössbauer parameters", "of": {"nucleus": "121Sb"}, "method": {"name": "r²SCAN", "program": "dft", "known_error": "In our tests its isomer shifts missed 16 measured ones by 0.5 mm/s on average, and its quadrupole couplings missed 83 measured ones of various elements, three of them Sb's, by 10% in the median."}, "notes": ["The parameters are for atoms at rest. Velocities are for the γ ray of 37.13 keV. The coupling is eQVzz, for the ground level's tabulated quadrupole moment Q of −543 mb (Stone, IAEA, INDC(NDS)-0833, 2021).", "The hyperfine field rests on the calculated magnetic order, leaves out its orbital and dipolar parts, and isn't given as a value. At Sb in Pd₂MnSb it was 15% too large (Phys. Rev. C 13, OSTI 7362589).", "The isomer shift is against InSb, from the density at the nucleus by a straight line that is fitted to the measured shifts of 16 sites. In our tests that line put InSb itself at +0.47 mm/s, and not at zero. How well it ranks similar crystals hasn't been tested.", "Spin–orbit coupling is left out, which can move the gradients at and beside Sb. In our tests it moved some heavy elements' by next to nothing, and Bi's in Bi₂Se₃ by over half.", "The gradients are those of the magnetic state, whose order, uneven filling of the orbitals or slight distortion can give a site a gradient or an asymmetry that the structure's symmetry forbids.", "The remaining notes are on the crystal's structure and ground state.", "r²SCAN can choose the wrong magnetic order, or give one to a crystal that really has none."], "caution": "The crystal's structure or ground state is in some doubt; see the notes after the results.", "values": {"sites": {"Sb": {"isomer_shift_mm_per_s": 7.15, "quadrupole_coupling_mm_per_s": -2.13, "Vzz_1e21_V_per_m2": 4.85, "asymmetry": 0.34, "Vzz_axis": "at 90° to its shortest bond (to O)", "contact_hyperfine_field_T": null}}}, "structure": {"cell": {"a": 4.621, "c": 9.297}, "sites": [["Ga", "2a", 0, 0, 0], ["Mo", "2a", 0, 0, 0.3324], ["Sb", "2a", 0, 0, 0.6658], ["O", "4c", 0.194, 0.194, 0.8331], ["O", "4c", 0.1958, 0.1958, 0.1629], ["O", "4c", 0.1976, 0.1976, 0.5016]], "relaxed_in": "r²SCAN", "starting_structure": "a calculated one from the Alexandria database"}, "ground_state": {"method": "r²SCAN", "program": "dft", "energy_above_hull_meV_per_atom": 60, "magnetic_order": "antiferromagnetic"}, "notes_on_the_results": {"notes": ["At Sb the calculation gives a contact hyperfine field of size 38.5 T.", "By Löwdin's projections, Sb's valence shell holds 1.03 s and 1.73 p electrons, of which the p orbital along the axis of Vzz holds 0.57 electrons, and the two across it 0.58 each on average. These counts move charge from anions to cations, so they compare only between sites with like neighbours, and to about 0.03 electron. In our tests an imbalance of under 0.2 electron followed the gradient poorly. In a few test crystals an s electron was worth about −19 mm/s of shift, and a p electron +1.", "The remaining notes are on the crystal's structure and ground state.", "In its magnetic order, a distortion strains the crystal by up to 0.6% and shifts atoms by up to 0.02 Å, which is averaged out in the structure that is given.", "Without a U, the gap in r²SCAN of a compound with moments on an open d shell can be several times too narrow."]}, "run_times": {"this_property": ["r²SCAN single point with electric field gradients (36 atoms, 96 k-points, spin-polarised): 62 s on 16 vCPUs (AMD EPYC).", "r²SCAN single point (36 atoms, 96 k-points, spin-polarised): 80 s on 16 vCPUs (AMD EPYC).", "Together these used 38 vCPU-minutes."]}}